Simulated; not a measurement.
{"formula": "TiSnS4", "space_group": "C2/m", "property": "Mössbauer parameters", "of": {"nucleus": "119Sn"}, "method": {"name": "r²SCAN+rVV10", "program": "dft", "known_error": "In our tests its isomer shifts missed 27 measured ones by 0.12 mm/s on average, and its splittings were typically a quarter off, and too large for tin(II)."}, "notes": ["The parameters are for atoms at rest. Velocities are for the γ ray of 23.87 keV. The splitting has the sign of eQVzz, for the excited level's tabulated quadrupole moment Q of −132 mb (Stone, IAEA, INDC(NDS)-0833, 2021).", "The isomer shift is against CaSnO₃ or SnO₂, from the density at the nucleus by a straight line that is fitted to the measured shifts of 27 sites. How well it ranks similar crystals hasn't been tested.", "Spin–orbit coupling is left out, which can move the gradients at and beside Sn. In our tests it moved some heavy elements' by next to nothing, and Bi's in Bi₂Se₃ by over half."], "caution": "The crystal's structure or ground state is in some doubt; see the notes after the results.", "structure": {"cell": {"a": 13.171, "b": 3.535, "c": 6.238, "beta": 117.33}, "sites": [["Ti", "2a", 0, 0, 0], ["Sn", "2d", 0, 0.5, 0.5], ["S", "4i", 0.1229, 0, 0.4443], ["S", "4i", 0.3801, 0, 0.0343]], "relaxed_in": "r²SCAN+rVV10", "starting_structure": "a calculated one from the Alexandria database"}, "values": {"sites": {"Sn": {"isomer_shift_mm_per_s": 1.09, "quadrupole_splitting_mm_per_s": -0.48, "Vzz_1e21_V_per_m2": 5.77, "asymmetry": 0.09, "Vzz_axis": "towards a neighbouring S"}}}, "ground_state": {"method": "r²SCAN+rVV10", "program": "dft", "energy_above_hull_meV_per_atom": 74, "magnetic_order": "none"}, "notes_on_the_results": {"notes": ["By Löwdin's projections, Sn's valence shell holds 1.15 s and 1.99 p electrons, of which the p orbital along the axis of Vzz holds 0.66 electrons, and the two across it 0.67 each on average. These counts move charge from anions to cations, so they compare only between sites with like neighbours, and to about 0.03 electron. In our tests an imbalance of under 0.2 electron followed the gradient poorly. In a few test crystals an s electron was worth about +3.6 mm/s of shift, and a p electron −0.4.", "The remaining notes are on the crystal's structure and ground state.", "The ground state's bands, in r²SCAN+rVV10, touch or overlap only slightly, and that functional can close a real gap."]}, "run_times": {"this_property": ["r²SCAN+rVV10 single point with electric field gradients, 2 runs (6 atoms): 11 s (1,536 k-points) and 22 s (3,072 k-points) on 16 vCPUs (AMD EPYC).", "r²SCAN+rVV10 single point (6 atoms, 768 k-points): 14 s on 16 vCPUs (AMD EPYC).", "Together these used 13 vCPU-minutes."]}}